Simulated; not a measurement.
{"formula": "Cs2SiF6", "space_group": "Fm-3m", "property": "Seebeck coefficient against doping and temperature", "of": {"carriers": "electrons"}, "method": {"name": "Boltzmann equation at a constant relaxation time, on HSE06's bands with spin–orbit coupling, as our own script fitted them to its levels and r²SCAN's", "program": "Our DFT code and BoltzTraP2 26.3.1", "known_error": "In our only tests with gaps over 1 eV in r²SCAN, on three oxides and TiCoSb, whose gaps reach 2.2 eV, it fell short of all 14 measured coefficients, typically by a third."}, "notes": ["BoltzTraP2 interpolated the bands from 36 k-points that symmetry leaves distinct, and misses further points near the edges by about 1 meV.", "Each mass is that of one parabolic band with as many electrons and the same conductivity or Seebeck coefficient.", "While one sign of carrier conducts, the coefficient depends on how the relaxation time changes with energy, and not on its length. The second set of values has scattering in proportion to the density of states, which in doped crystals missed measurements by more, nearly always falling short, and sometimes had the wrong sign.", "The highest power factor is sought among the dopings of 10¹⁷ to 10²¹ per cm³ that give the coefficient the carriers' own sign, and leave the Fermi level within 0.5 eV of the gap.", "Doping only moves the Fermi level in the static crystal's bands, which is crude at 10²¹ per cm³. Phonon drag and polarons are left out, and whether the crystal can be so doped or so heated isn't calculated.", "The remaining notes are on the crystal's structure and ground state.", "The gap of a halide in r²SCAN is typically 25 to 35% too narrow, by our tests."], "caution": "Some of these results are doubtful; see the notes after them.", "structure": {"cell": {"a": 8.885}, "sites": [["Cs", "8c", 0.25, 0.25, 0.25], ["Si", "4a", 0, 0, 0], ["F", "24e", 0.1913, 0, 0]], "relaxed_in": "r²SCAN", "starting_structure": "a measured one from the Crystallography Open Database"}, "values": {"net_doping_per_cm3": [1e+18, 1e+19, 1e+20, 1e+21], "seebeck_coefficient_microvolt_per_K": {"300 K": [-409, -218, -71, null], "600 K": [-499, -303, -128, null], "900 K": [-552, -355, -170, null]}, "seebeck_coefficient_with_scattering_by_density_of_states_microvolt_per_K": {"300 K": [-359, -174, -46, null], "600 K": [-450, -256, -91, null], "900 K": [-502, -306, -127, null]}, "conductivity_over_relaxation_time_1e18_per_ohm_m_s": {"300 K": [0.053, 0.53, 5.1, null], "600 K": [0.052, 0.52, 5.0, null], "900 K": [0.051, 0.5, 4.9, null]}, "fermi_level_above_the_conduction_band_bottom_eV": {"300 K": [-0.06, 0.01, 0.14, null], "600 K": [-0.17, -0.04, 0.13, null], "900 K": [-0.3, -0.12, 0.1, null]}, "conductivity_mass_in_electron_masses": {"300 K": [0.53, 0.53, 0.55, null], "600 K": [0.54, 0.54, 0.56, null], "900 K": [0.56, 0.56, 0.57, null]}, "seebeck_mass_in_electron_masses": {"300 K": [0.52, 0.52, 0.52, null], "600 K": [0.52, 0.52, 0.53, null], "900 K": [0.53, 0.53, 0.53, null]}, "highest_power_factor_over_relaxation_time_1e10_W_per_m_K2_s": {"300 K": 3.0, "600 K": 8.3, "900 K": 15}, "doping_at_that_power_factor_per_cm3": {"300 K": 3e+19, "600 K": 9e+19, "900 K": 2e+20}, "seebeck_coefficient_at_that_power_factor_microvolt_per_K": {"300 K": -129, "600 K": -135, "900 K": -138}, "gap_of_these_bands_eV": 9.31}, "ground_state": {"method": "r²SCAN", "program": "our DFT code", "energy_above_hull_meV_per_atom": 0, "magnetic_order": "none"}, "notes_on_the_results": {"notes": ["The bands are r²SCAN's, corrected by a fit to HSE06's own levels at 36 k-points. Near the edges the fit misses a point that is left out of it by about 1 meV, on average.", "The bands have a gap of 9.31 eV, against a gap of 8.08 eV in r²SCAN with spin–orbit coupling.", "Within 0.3 eV of their bottom, the conduction bands have minima at Γ (one valley).", "A null Seebeck coefficient at one doping is where the Fermi level would lie over 0.5 eV beyond the gap, which wasn't calculated.", "The remaining notes are on the crystal's structure and ground state.", "Only estimates put some other structures of this formula higher, so one may still be lower. They rest partly on a stored DFT result in VASP's r²SCAN, shifted by a fit to the scale of our DFT code's r²SCAN, and partly on a structure that a learned potential relaxed, and DFT didn't."]}, "run_times": {"this_property": ["Our DFT code, r²SCAN+SOC single point with band energies, 4 runs (9 atoms, 4×4×4 k-mesh): from 7 s (bands at 4 k-points) to 12 s (bands at 16 k-points) on 4 vCPUs (AMD EPYC), summing to 38 s.", "Our DFT code, r²SCAN+SOC single point with band energies (9 atoms, 4×4×4 k-mesh, bands at 34 k-points): 8 s on 16 vCPUs (AMD EPYC).", "Gaussian-process model of a hybrid's correction to the bands, 3 runs: 1 s each on 4 vCPUs (AMD EPYC), summing to 3 s.", "Our DFT code, HSE06+SOC single point with band energies, 2 runs (9 atoms, 3×3×3 k-mesh, light settings): 25 s (bands at 4 k-points) and 52 s (bands at 28 k-points) on 16 vCPUs (AMD EPYC).", "BoltzTraP2, band interpolation and Boltzmann transport (9 atoms, 10 bands, 36 irreducible k-points): 7 s on 4 vCPUs (AMD EPYC).", "BoltzTraP2, band interpolation and search for valleys (9 atoms, 10 bands, 36 irreducible k-points): 3 s on 4 vCPUs (AMD EPYC).", "Together these used 26 vCPU-minutes."]}}